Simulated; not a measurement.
{"formula": "ZnVSi2O6", "space_group": "C2/c", "property": "effective masses", "method": {"name": "r²SCAN+U without spin–orbit coupling or phonons, as the bare bands' conductivity masses, averaged over each edge's carriers at 300 K", "program": "The DFT code and BoltzTraP2 26.3.1"}, "notes": ["A carrier's mass is the harmonic mean over directions.", "The distance to the next band is the least at one k-point, among the states within 0.1 eV of the edge.", "The moments are held in their order, which a real crystal may have lost at 300 K. Another order, even of nearly the same energy, can halve or double a heavy mass.", "Values are capped at 50 mₑ. A heavier mass is only rough, and the interpolation's noise can make it far too light.", "These masses can depend strongly on the U, and with the same U two codes differed by a quarter in one of our tests. Real carriers in such a crystal may hop as small polarons, which are left out.", "Coordinates of k are in the reciprocal axes of the conventional cell.", "The remaining notes are on the crystal's structure and ground state.", "In our tests on oxides, the gap in r²SCAN with a U missed measured ones by 0.5 eV on average, and was about as often too wide as too narrow.", "r²SCAN+U can choose the wrong magnetic order, or give one to a crystal that really has none."], "caution": "Some of these results are doubtful; see the notes after them.", "values": {"electron_mass_mₑ": 0.5, "electron_masses_by_direction_mₑ": {"at 15° from the normal to the ab plane": 0.45, "along b": 0.52, "at 15° from a": 0.56}, "electron_density_of_states_mass_mₑ": 0.5, "effective_density_of_conduction_states_at_300_K_per_cm3": 8.8e+18, "conduction_bottom_at": "Γ", "distance_to_the_next_conduction_band_of_its_spin_eV": 2.11, "hole_mass_mₑ": 28, "hole_masses_by_direction_mₑ": {"at 5° from c": 12, "across that direction": "over 50"}, "hole_density_of_states_mass_mₑ": 17, "effective_density_of_valence_states_at_300_K_per_cm3": 1.7e+21, "valence_top_at": "zone-boundary point k = (0, 1, 0)", "distance_to_the_next_valence_band_of_its_spin_eV": 0.0}, "structure": {"cell": {"a": 9.743, "b": 9.196, "c": 5.314, "beta": 109.99}, "sites": [["Zn", "4e", 0, 0.241, 0.25], ["V", "4e", 0, 0.9059, 0.25], ["Si", "8f", 0.1948, 0.415, 0.7238], ["O", "8f", 0.1175, 0.2606, 0.6221], ["O", "8f", 0.1271, 0.0864, 0.163], ["O", "8f", 0.1426, 0.4748, 0.9662]], "relaxed_in": "r²SCAN+U (U = 1 eV on V)", "starting_structure": "a calculated one from the Alexandria database"}, "ground_state": {"method": "r²SCAN+U", "program": "dft", "energy_above_hull_meV_per_atom": 39, "magnetic_order": "antiferromagnetic"}, "notes_on_the_results": {"notes": ["Holes, whose edge lies at the zone-boundary point k = (0, 1, 0): 12.4 mₑ at 5° from c and 78 across that direction, with a harmonic mean of 28.2. Their density-of-states mass, with all bands and valleys, is 16.6 mₑ. At the edge's own wavevector, the next band of its spin lies 0.12 eV lower. Among the states within 0.1 eV of the edge, that vertical distance falls to zero."], "on_the_method": {"known_error": "We have no test on magnets or on bands as narrow as its holes', whose masses depend strongly on the functional and the U, and whose real carriers often hop as small polarons."}}, "run_times": {"this_property": ["r²SCAN+U single point with band energies, 5 runs (20 atoms, 168 k-points, spin-polarised): from 38 s (bands at 84 k-points) to 87 s (bands at 154 k-points) on 16 vCPUs, summing to 5.0 min.", "BoltzTraP2, band interpolation and Boltzmann transport (20 atoms, 8 bands, 298 irreducible k-points): 6 s on 4 vCPUs (AMD EPYC).", "Together these used 80 vCPU-minutes."]}}